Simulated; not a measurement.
{"formula": "LiSeH·H2O", "space_group": "C2/m", "property": "relaxed structure and formation energy", "method": {"name": "r²SCAN+rVV10", "program": "dft", "known_error": "On molecular and organic crystals with hydrogen in our tests, none with a Hubbard U, it put 14 formation energies 0.1 eV per atom below their measured enthalpies, and made volumes 5% too small, on average. Its competing phases and elements may have used any of our builds. Put on one zero, their energies agreed within 0.13 meV per atom in nine of ten, but about one magnetic run in fifty ended in another state."}, "notes": ["A learned potential took the relaxation's first steps, and DFT finished it. No distortion of lower symmetry was looked for, except any that an order of spins or orbitals brings, so the crystal may be unstable against one.", "The hull is built from a list of measured and predicted phases of these elements, in the same method. Most of those were relaxed by a learned potential and then loosely by DFT, which in a few left the potential's cell as it was.", "The formation energy leaves out zero-point energy, which matters with so much hydrogen.", "A label such as H1 counts that element's sites, in the structure's order.", "Our list of phases has no other structure of this formula, so none was compared.", "The gap in r²SCAN+rVV10 is typically 20 to 30% too narrow, by our tests."], "structure": {"cell": {"a": 9.033, "b": 9.227, "c": 3.718, "beta": 103.25}, "sites": [["Li", "4g", 0, 0.1687, 0], ["O", "4h", 0, 0.263, 0.5], ["H", "4i", 0.2906, 0, 0.8236], ["H", "8j", 0.0877, 0.3297, 0.5735], ["Se", "4i", 0.2357, 0, 0.1668]], "relaxed_in": "r²SCAN+rVV10", "before_relaxation": {"source": "a calculated one, made by putting other elements into a structure from the Materials Project or the Crystallography Open Database and relaxing it with the learned potential PET-OMat", "space_group": "C2/m", "cell": {"a": 9.215, "b": 9.737, "c": 3.721, "beta": 107.01}, "sites": [["Li", "4g", 0, 0.1694, 0], ["O", "4h", 0, 0.2703, 0.5], ["H", "4i", 0.2794, 0, 0.8351], ["H", "8j", 0.0891, 0.3345, 0.5821], ["Se", "4i", 0.2294, 0, 0.1819]]}}, "values": {"formation_energy_eV_per_atom": -0.912, "energy_above_hull_meV_per_atom": 0, "cohesive_energy_eV_per_atom": 3.28, "band_gap_eV": 3.94, "gap_is_direct": true, "least_direct_gap_eV": 3.94, "density_g_per_cm3": 2.31, "volume_Å3_per_atom": 12.57, "magnetic_order": "none", "dimensions_of_bonding": 1, "is_polar": false, "nearest_neighbours_Å": {"O–H": 0.99, "H–Se": 1.47, "Li–O": 2.05}, "neighbours": {"Li": "2 O at 2.05 Å (130° apart) and 2 Se at 2.60 Å [LiO₂Se₂ tetrahedron, angles 102 to 130°]", "O": "2 H at 0.99 Å (103° apart) and 2 Li at 2.05 Å (Li–O–Li 130°)", "H1": "1 Se at 1.47 Å, facing 1 Se at 2.38 Å (Se–H···Se 149°)", "H2": "1 O at 0.99 Å, facing 1 Se at 2.29 Å (O–H···Se 168°)", "Se": "1 H at 1.47 Å and 2 Li at 2.60 Å (Li–Se–Li 74°)"}, "shortest_distances_of_other_pairs_Å": {"Li–Li": 3.11}, "lowest_mixture_of_other_formulas": [{"formula": "H2O", "space_group": "R-3", "share_of_atoms": 0.5, "formation_energy_eV_per_atom": -1.067, "structure_is_from": "the Materials Project"}, {"formula": "LiSeH", "space_group": "Pmc2_1", "share_of_atoms": 0.5, "formation_energy_eV_per_atom": -0.729, "structure_is_by_analogy": true}], "energy_above_that_mixture_meV_per_atom": -14}, "notes_on_the_results": {"notes": ["Through its 2 O and 2 Se, Li shares an edge with 1 Li, and corners with 2 Li (Li–O–Li 130°).", "The strongest bonds, judged by their lengths, form chains, and the shortest contact between those is H–Se at 2.29 Å. Between atoms other than H it is O–Se at 3.26 Å.", "The formation energy is relative to bcc Li, O₂ molecules, H₂ molecules and trigonal Se.", "No moments survive from a start with parallel spins.", "The band gap is direct, at Γ."]}, "run_times": {"relaxation_and_ground_state": ["The learned potential PET-MAD, first guess at the structure, which DFT may not use (12 atoms): 12 s on 4 vCPUs (AMD EPYC).", "r²SCAN+rVV10 single point (12 atoms, 75 k-points, spin-polarised): 12 s on 4 vCPUs (Intel Xeon).", "r²SCAN+rVV10 relaxation, 2 runs (12 atoms): 9 s (256 k-points, 2 steps) and 17 s (75 k-points, 9 steps) on 16 vCPUs (Intel Xeon).", "r²SCAN+rVV10 single point with band energies (12 atoms, 75 k-points, bands at 123 k-points): 6 s on 16 vCPUs (AMD EPYC).", "r²SCAN+rVV10 single point with band energies (12 atoms, 75 k-points, bands at 5 k-points): 10 s on 4 vCPUs (Intel Xeon).", "Together these used 11 vCPU-minutes."]}}